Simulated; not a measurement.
{"formula": "Li2Cr2SnO6", "space_group": "Cmce", "property": "orbital make-up of the electronic states", "method": {"name": "r²SCAN+U (U = 1 eV on Cr), with Löwdin's projections of the states", "program": "our DFT code", "known_error": "In our tests on eleven compounds of Cr to Ni, VASP's U, which acts on other orbitals than our DFT code's, gave the d states 1 to 9 points more of the valence edge, in one made the lowest empty state another band's, and moved the d states' centre up by up to 0.4 eV and the anion's p down by up to 0.6 in the five where those were compared, while another choice of orbitals often changes a share by 10 to 60% of itself."}, "notes": ["Our DFT code projects the states on free atoms' orbitals, made orthogonal by Löwdin's method, and our own script averages over energy, so counts and shares are approximate.", "A shell's centre is the mean energy of the middle 80% of its filled states, over all its element's atoms, and its marks are the means around their 10% and 90% points. Its count includes its share of the bonds, so a formally empty shell has one too.", "What a shell has below the lowest energy that is counted, as in the 2s bands of N, O and F, is left out, so its count can be short.", "Energies are from the valence-band top, and states are counted down to −12 eV, or −17 for Sn 5s. A shell may have gaps between its marks, so its centre is a mean and needn't be a level. Weight in a distant band can pull a mark far out, and the centre too.", "The U lowers the filled states of the shell that it acts on and raises the empty ones, so these figures depend on its size.", "The shares of the highest filled and the lowest empty state are means over any states that are degenerate with them. Those within 0.3 eV can differ, since a flatter band nearby can outweigh that state.", "The rest of the states lies in shells that aren't named, such as most elements' outer s, or in no orbital, as between the atoms. Most metals' empty p shells aren't projected on, so their neighbours' counts and shares take in part of that weight.", "These states are calculated without spin–orbit coupling, which would split Sn 5p.", "The remaining notes are on the crystal's structure and ground state.", "In our tests on oxides, the gap in r²SCAN with a U missed measured ones by 0.5 eV on average, and was about as often too wide as too narrow.", "r²SCAN+U can choose the wrong magnetic order, or give one to a crystal that really has none."], "structure": {"cell": {"a": 9.081, "b": 5.18, "c": 10.059}, "sites": [["Li", "8e", 0.25, 0.0995, 0.25], ["Cr", "8d", 0.3363, 0, 0], ["Sn", "4a", 0, 0, 0], ["O", "8f", 0, 0.1605, 0.5999], ["O", "16g", 0.1757, 0.1675, 0.893]], "relaxed_in": "r²SCAN+U (U = 1 eV on Cr)", "starting_structure": "a calculated one from the Alexandria database"}, "values": {"filled_shells": {"Cr 3d": {"electrons_per_atom": 4.1, "centre_eV": -2.02, "lower_mark_eV": -5.1, "upper_mark_eV": -0.2}, "Sn 5s": {"electrons_per_atom": 0.7, "centre_eV": -6.68, "lower_mark_eV": -7.3, "upper_mark_eV": -2.0}, "Sn 5p": {"electrons_per_atom": 0.9, "centre_eV": -4.68, "lower_mark_eV": -5.6, "upper_mark_eV": -2.3}, "O 2p": {"electrons_per_atom": 5.1, "centre_eV": -3.17, "lower_mark_eV": -5.3, "upper_mark_eV": -1.3}}, "shares_within_0.3_eV_of_the_valence_band_top_percent": {"Cr 3d": 61, "O 2p": 34, "Sn 5p": 1, "Sn 5s": 1, "the rest": 3}, "shares_within_0.3_eV_of_the_conduction_band_bottom_percent": {"Cr 3d": 66, "O 2p": 18, "Sn 5s": 3, "Sn 5p": 1, "the rest": 11}, "shares_of_the_highest_filled_state_percent": {"Cr 3d": 55, "O 2p": 41, "Sn 5p": 1, "the rest": 3}, "shares_of_the_lowest_empty_state_percent": {"Cr 3d": 68, "O 2p": 13, "Sn 5s": 6, "Sn 5p": 1, "the rest": 12}}, "ground_state": {"method": "r²SCAN+U", "program": "our DFT code", "energy_above_hull_meV_per_atom": 106, "magnetic_order": "antiferromagnetic"}, "run_times": {"this_property": ["Our DFT code, r²SCAN+U single point with density of states (44 atoms, 5×5×5 k-mesh, 11×11×11 k-mesh for the density of states, spin-polarised): 5.5 min on 16 vCPUs (AMD EPYC)."]}}